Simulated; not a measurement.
{"formula": "Ti2Fe3Al", "space_group": "P4/mmm", "property": "relaxed structure and formation energy", "method": {"name": "r²SCAN", "program": "dft", "known_error": "On alloys and other crystals with few anions or none in our tests, it missed measured formation enthalpies by 0.05 eV per atom and volumes by 1.5% on average. Its competing phases and elements may have used any of our builds. Put on one zero, their energies agreed within 0.13 meV per atom in nine of ten, but about one magnetic run in fifty ended in another state."}, "notes": ["A learned potential took the relaxation's first steps, and DFT finished it. No distortion of lower symmetry was looked for, except any that an order of spins or orbitals brings, so the crystal may be unstable against one.", "The hull is built from a list of measured and predicted phases of these elements, in the same method. Most of those were relaxed by a learned potential and then loosely by DFT, which in a few left the potential's cell as it was.", "In our tests the cohesive energies of 22 transition metals missed by 0.4 eV per atom on average, and a compound carries its elements' errors in proportion.", "The states at the Fermi level are averaged over about 0.1 eV.", "A label such as Fe1 counts that element's sites, in the structure's order.", "The formation energy is relative to ω-Ti (lower in r²SCAN than its usual form), ferromagnetic bcc Fe and fcc Al.", "r²SCAN puts the magnetic metals Cr, Fe and Co too low in energy beside many of their compounds, so one that has been made can seem unstable, most of all where that element is among its competing phases. In our tests, the formation energies of CoSb, Co₂P, Zr₂Co, HfCo₂, FeGe, FeSi and Cr₃Si lay about 0.1 to 0.2 eV per atom above measured ones, but those of Pt's alloys with Cr or Fe (CrPt₃, FePt, FePt₃ and Fe₃Pt) lay about as far below."], "caution": "Some of these results are doubtful; see the notes after them.", "values": {"formation_energy_eV_per_atom": -0.205, "energy_above_hull_meV_per_atom": 105, "cohesive_energy_eV_per_atom": 4.7, "band_gap_eV": 0.0, "states_at_fermi_level_per_eV_per_atom": 0.72, "unenhanced_sommerfeld_coefficient_mJ_per_K2_per_mol_of_atoms": 1.69, "density_g_per_cm3": 6.55, "volume_Å3_per_atom": 12.27, "magnetic_order": "none", "kind_of_order_is_decided_in_this_method": false, "dimensions_of_bonding": 3, "is_polar": false, "nearest_neighbours_Å": {"Ti–Fe": 2.49, "Fe–Al": 2.51}, "neighbours": {"Ti": "8 Fe (4 at 2.49 and 4 at 2.54 Å), 1 Al at 2.84 Å and 5 Ti (4 at 2.91 and 1 at 2.98 Å)", "Fe1": "8 Ti at 2.54 Å and 6 Fe (2 at 2.90 and 4 at 2.91 Å)", "Fe2": "4 Ti at 2.49 Å, 4 Al at 2.51 Å and 6 Fe (1 at 2.87, 1 at 2.90 and 4 at 2.91 Å)", "Al": "8 Fe at 2.51 Å, 2 Ti at 2.84 Å and 4 Al at 2.91 Å"}, "lowest_mixture_of_other_formulas": [{"formula": "TiFe2", "space_group": "Fd-3m", "share_of_atoms": 0.75, "formation_energy_eV_per_atom": -0.218, "structure_is_by_analogy": true}, {"formula": "TiAl2", "space_group": "I4_1/amd", "share_of_atoms": 0.25, "formation_energy_eV_per_atom": -0.471, "structure_is_from": "the Materials Project"}], "energy_above_that_mixture_meV_per_atom": 76}, "structure": {"cell": {"a": 2.914, "c": 8.669}, "sites": [["Ti", "2g", 0, 0, 0.1722], ["Fe", "1c", 0.5, 0.5, 0], ["Fe", "2h", 0.5, 0.5, 0.3342], ["Al", "1b", 0, 0, 0.5]], "relaxed_in": "r²SCAN", "before_relaxation": {"source": "a calculated one from the Alexandria database", "space_group": "P4/mmm", "cell": {"a": 2.936, "c": 8.71}, "sites": [["Ti", "2g", 0, 0, 0.1725], ["Fe", "1c", 0.5, 0.5, 0], ["Fe", "2h", 0.5, 0.5, 0.3343], ["Al", "1b", 0, 0, 0.5]]}}, "notes_on_the_results": {"notes": ["The crystal lies 105 meV per atom above another structure of this formula, one built by analogy with a form of Zr₂Fe₃Al, in space group P6_3/mmc. That structure has a formation energy of −0.310 eV per atom and 13.5 Å³ per atom, and is listed with 12 atoms in its primitive cell. On its own mesh of k-points, that structure's gap is zero in r²SCAN.", "The TiFe₂ in the mixture lies 7 meV per atom below a measured form, which is in space group P6_3/mmc (COD 1539904).", "The magnetic order is undecided, since the lowest states are too close to rank with confidence. One of them has a net moment of 3.2 μB per formula unit, and the values are for another.", "This is the lowest state found from 16 collinear starts. With the two compared states relaxed and with the full k-points, the best magnetic state is antiferromagnetic, with moments of up to 1.9 μB, and lies 1.8 meV per Fe higher."]}, "run_times": {"relaxation_and_ground_state": ["The learned potential PET-OMat, first guess at the structure, which DFT may not use (6 atoms): 8 s on 4 vCPUs (Intel Xeon).", "r²SCAN single point, 26 runs: from 7 s (6 atoms, 588 k-points, light settings) to 43 s (12 atoms, 392 k-points, spin-polarised, light settings) on 4 vCPUs (AMD EPYC), summing to 9.4 min.", "r²SCAN single point, 5 runs (spin-polarised): from 10 s (12 atoms, 512 k-points) to 40 s (24 atoms, 192 k-points, light settings) on 16 vCPUs, summing to 2.0 min.", "r²SCAN relaxation, 3 runs (6 atoms, spin-polarised): from 16 s (432 k-points, 2 steps) to 23 s (486 k-points, 5 steps) on 4 vCPUs (AMD EPYC), summing to 61 s.", "r²SCAN relaxation, 4 runs (spin-polarised): from 12 s (6 atoms, 432 k-points, 8 steps) to 18 s (12 atoms, 512 k-points, 7 steps) on 16 vCPUs (AMD EPYC), summing to 56 s.", "r²SCAN single point, 4 runs (spin-polarised, light settings): from 23 s (6 atoms, 486 k-points) to 2.1 min (12 atoms, 243 k-points) on 4 vCPUs (AMD EPYC), summing to 3.4 min.", "r²SCAN single point with band energies (6 atoms, 588 k-points, bands at 288 k-points): 12 s on 4 vCPUs (AMD EPYC).", "Together these used 1.7 vCPU-hours."]}}